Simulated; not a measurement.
{"formula": "LiNbO3", "space_group": "R3c", "property": "electric field gradients and quadrupole couplings", "method": {"name": "r²SCAN", "program": "dft", "known_error": "In our tests on 74 crystals, 83 quadrupole couplings of various elements lay typically 10% from the measured ones, and within 25% four times in five, though small ones can be far off."}, "notes": ["The gradients are for atoms at rest. Vzz is the tensor's principal value of largest size. A coupling is the size of eQVzz/h, for the isotope's tabulated quadrupole moment Q (Stone, IAEA, INDC(NDS)-0833, 2021).", "The remaining notes are on the crystal's structure and ground state.", "In a wide-gap oxide of Ti, V, Nb, Ta, Mo or W, the gap in r²SCAN is typically 0 to 15% below the measured edge of absorption, by our tests."], "caution": "Some of these results are doubtful; see the notes after them.", "values": {"sites": {"Li": {"Vzz_1e21_V_per_m2": 0.057, "asymmetry": 0.0, "isotope": "7Li", "quadrupole_coupling_size_MHz": 0.055, "highest_NQR_line_MHz": 0.028}, "Nb": {"Vzz_1e21_V_per_m2": 3.25, "asymmetry": 0.0, "Vzz_axis": "along c", "isotope": "93Nb", "quadrupole_coupling_size_MHz": 25.2, "highest_NQR_line_MHz": 4.2}, "O": {"Vzz_1e21_V_per_m2": 2.04, "asymmetry": 0.91, "isotope": "17O", "quadrupole_coupling_size_MHz": 1.26, "highest_NQR_line_MHz": 0.339}}}, "structure": {"cell": {"a": 5.138, "c": 13.885}, "sites": [["Li", "6a", 0, 0, 0], ["Nb", "6a", 0, 0, 0.218], ["O", "18b", 0.0448, 0.3436, 0.281]], "relaxed_in": "r²SCAN", "starting_structure": "a calculated one from the Materials Project"}, "measured": ["The measured quadrupole coupling of its Li atoms is 0.0552 MHz, for ⁷Li (quoted by Lynch, thesis, 2017).", "The measured quadrupole coupling of its Nb atoms is 22.02 MHz, for ⁹³Nb (quoted by Lynch, thesis, 2017)."], "ground_state": {"method": "r²SCAN", "program": "dft", "energy_above_hull_meV_per_atom": 0, "magnetic_order": "none"}, "notes_on_the_results": {"notes": ["By Löwdin's projections, Nb's d orbitals hold 3.04 electrons, and dxy + dx²−y² − (dxz + dyz)/2 − dz² is +0.03, with z along the axis of Vzz. These counts move charge from anions to cations, so they compare only between sites with like neighbours, and to about 0.03 electron. A positive imbalance makes Vzz more positive, but uneven p orbitals, which aren't counted, often outweigh it.", "Where the asymmetry is near 1, Vzz's sign and axis say little.", "The remaining notes are on the crystal's structure and ground state.", "The crystal's relaxation began in space group P1 with 70 atoms in the primitive cell, and ended within 0.03 Å of the higher symmetry of space group R3c."]}, "run_times": {"this_property": ["r²SCAN single point with electric field gradients (10 atoms, 432 k-points): 13 s on 4 vCPUs (Intel Xeon).", "r²SCAN single point (10 atoms, 432 k-points): 16 s on 4 vCPUs (Intel Xeon).", "Together these used 1.9 vCPU-minutes."]}}